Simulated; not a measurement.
{"formula": "Na5Zr2F13", "space_group": "C2/m", "property": "infrared spectrum", "method": {"name": "r²SCAN, from the harmonic vibrations at Γ and the Born charges", "program": "dft", "known_error": "In our tests of r²SCAN on 200 measured infrared and Raman lines of 41 crystals, half of the frequencies were within 1.6% and nine in ten within 7%, soft ones worst, but no intensity was compared with a measurement."}, "notes": ["By symmetry, the optical modes are 15Ag + 12Bg, seen in Raman spectra alone; and 13Au + 17Bu, seen in infrared spectra alone.", "Only a few kinds of bond are examined in naming a mode's motion, so it may also stretch others.", "The lines are at their harmonic, transverse frequencies. Stability away from Γ wasn't calculated. Intensities are areas, averaged over directions and for a mole of the formula as it's written. A relative one has the largest as 100, and is null where symmetry forbids the line. Brackets give the direction of the field that is absorbed. Only the main shares of the kinetic energy are given.", "The remaining notes are on the crystal's structure and ground state.", "The gap of a halide in r²SCAN is typically 25 to 35% too narrow, by our tests."], "caution": "Some of these results are doubtful; see the notes after them.", "structure": {"cell": {"a": 11.559, "b": 5.485, "c": 8.403, "beta": 97.22}, "sites": [["Na", "2a", 0, 0, 0], ["Na", "4i", 0.1642, 0, 0.4278], ["Na", "4i", 0.2778, 0, 0.8454], ["Zr", "4i", 0.4266, 0, 0.255], ["F", "2d", 0, 0.5, 0.5], ["F", "8j", 0.0623, 0.261, 0.249], ["F", "8j", 0.134, 0.2729, 0.9312], ["F", "8j", 0.1821, 0.2616, 0.6431]], "relaxed_in": "r²SCAN", "starting_structure": "a calculated one from the Materials Project"}, "values": {"infrared_active_lines": 30, "strongest_line_cm-1": 459, "its_intensity_km_per_mol": 893, "total_intensity_km_per_mol": 4807, "highest_polar_longitudinal_frequency_cm-1": 599, "lines": [{"frequency_cm-1": 49, "symmetry": "Au (∥ b)", "relative_intensity": 0, "raman_active": false, "kinetic_energy": "F 88%", "motion": "bends Zr₂F₁₃ groups"}, {"frequency_cm-1": 72, "symmetry": "Au (∥ b)", "relative_intensity": 6, "raman_active": false, "kinetic_energy": "F 89%", "motion": "bends Zr₂F₁₃ groups"}, {"frequency_cm-1": 74, "symmetry": "Bg", "relative_intensity": null, "raman_active": true, "kinetic_energy": "F 76%, Zr 19%", "motion": "turns Zr₂F₁₃ groups"}, {"frequency_cm-1": 95, "symmetry": "Bu (⊥ b)", "relative_intensity": 6, "raman_active": false, "kinetic_energy": "Na 94%"}, {"frequency_cm-1": 97, "symmetry": "Ag", "relative_intensity": null, "raman_active": true, "kinetic_energy": "Zr 42%, F 36%, Na 22%", "motion": "turns Zr₂F₁₃ groups"}, {"frequency_cm-1": 101, "symmetry": "Bg", "relative_intensity": null, "raman_active": true, "kinetic_energy": "F 91%", "motion": "bends Zr₂F₁₃ groups"}, {"frequency_cm-1": 107, "symmetry": "Au (∥ b)", "relative_intensity": 0, "raman_active": false, "kinetic_energy": "F 96%", "motion": "bends Zr₂F₁₃ groups"}, {"frequency_cm-1": 118, "symmetry": "Bg", "relative_intensity": null, "raman_active": true, "kinetic_energy": "F 81%", "motion": "turns Zr₂F₁₃ groups"}, {"frequency_cm-1": 119, "symmetry": "Au (∥ b)", "relative_intensity": 0, "raman_active": false, "kinetic_energy": "F 95%", "motion": "bends Zr₂F₁₃ groups"}, {"frequency_cm-1": 120, "symmetry": "Bu (⊥ b)", "relative_intensity": 5, "raman_active": false, "kinetic_energy": "F 83%, Na 16%", "motion": "bends Zr₂F₁₃ groups"}, {"frequency_cm-1": 144, "symmetry": "Ag", "relative_intensity": null, "raman_active": true, "kinetic_energy": "F 72%, Na 22%"}, {"frequency_cm-1": 155, "symmetry": "Bu (⊥ b)", "relative_intensity": 0, "raman_active": false, "kinetic_energy": "Na 83%"}, {"frequency_cm-1": 158, "symmetry": "Bg", "relative_intensity": null, "raman_active": true, "kinetic_energy": "F 75%, Na 24%", "motion": "bends Zr₂F₁₃ groups"}, {"frequency_cm-1": 162, "symmetry": "Ag", "relative_intensity": null, "raman_active": true, "kinetic_energy": "Na 75%, F 19%"}, {"frequency_cm-1": 167, "symmetry": "Bu (⊥ b)", "relative_intensity": 19, "raman_active": false, "kinetic_energy": "Na 78%, F 21%"}, {"frequency_cm-1": 172, "symmetry": "Ag", "relative_intensity": null, "raman_active": true, "kinetic_energy": "Zr 38%, Na 33%, F 29%"}, {"frequency_cm-1": 175, "symmetry": "Au (∥ b)", "relative_intensity": 4, "raman_active": false, "kinetic_energy": "Na 90%"}, {"frequency_cm-1": 178, "symmetry": "Bg", "relative_intensity": null, "raman_active": true, "kinetic_energy": "F 82%", "motion": "bends Zr₂F₁₃ groups"}, {"frequency_cm-1": 184, "symmetry": "Bg", "relative_intensity": null, "raman_active": true, "kinetic_energy": "Na 68%, F 31%"}, {"frequency_cm-1": 185, "symmetry": "Ag", "relative_intensity": null, "raman_active": true, "kinetic_energy": "Na 83%"}, {"frequency_cm-1": 194, "symmetry": "Bu (⊥ b)", "relative_intensity": 8, "raman_active": false, "kinetic_energy": "Na 67%, Zr 18%, F 15%"}, {"frequency_cm-1": 199, "symmetry": "Ag", "relative_intensity": null, "raman_active": true, "kinetic_energy": "Na 80%, F 17%"}, {"frequency_cm-1": 201, "symmetry": "Au (∥ b)", "relative_intensity": 7, "raman_active": false, "kinetic_energy": "Na 74%, F 26%"}, {"frequency_cm-1": 208, "symmetry": "Bu (⊥ b)", "relative_intensity": 39, "raman_active": false, "kinetic_energy": "Na 72%, F 26%"}, {"frequency_cm-1": 216, "symmetry": "Ag", "relative_intensity": null, "raman_active": true, "kinetic_energy": "Na 66%, F 32%"}, {"frequency_cm-1": 217, "symmetry": "Bg", "relative_intensity": null, "raman_active": true, "kinetic_energy": "Na 73%, F 27%"}, {"frequency_cm-1": 227, "symmetry": "Bu (⊥ b)", "relative_intensity": 21, "raman_active": false, "kinetic_energy": "Na 70%, F 24%"}, {"frequency_cm-1": 234, "symmetry": "Au (∥ b)", "relative_intensity": 29, "raman_active": false, "kinetic_energy": "Na 69%, F 30%"}, {"frequency_cm-1": 252, "symmetry": "Bu (⊥ b)", "relative_intensity": 12, "raman_active": false, "kinetic_energy": "F 84%", "motion": "bends Zr₂F₁₃ groups"}, {"frequency_cm-1": 260, "symmetry": "Bu (⊥ b)", "relative_intensity": 30, "raman_active": false, "kinetic_energy": "F 66%, Na 20%", "motion": "bends Zr₂F₁₃ groups"}, {"frequency_cm-1": 260, "symmetry": "Ag", "relative_intensity": null, "raman_active": true, "kinetic_energy": "F 97%", "motion": "bends Zr₂F₁₃ groups"}, {"frequency_cm-1": 261, "symmetry": "Bg", "relative_intensity": null, "raman_active": true, "kinetic_energy": "F 90%", "motion": "bends Zr₂F₁₃ groups"}, {"frequency_cm-1": 263, "symmetry": "Au (∥ b)", "relative_intensity": 2, "raman_active": false, "kinetic_energy": "F 92%", "motion": "bends Zr₂F₁₃ groups"}, {"frequency_cm-1": 271, "symmetry": "Au (∥ b)", "relative_intensity": 12, "raman_active": false, "kinetic_energy": "F 72%, Zr 24%", "motion": "bends Zr₂F₁₃ groups"}, {"frequency_cm-1": 282, "symmetry": "Bg", "relative_intensity": null, "raman_active": true, "kinetic_energy": "F 76%, Zr 19%", "motion": "bends Zr₂F₁₃ groups"}, {"frequency_cm-1": 282, "symmetry": "Ag", "relative_intensity": null, "raman_active": true, "kinetic_energy": "F 70%, Zr 24%", "motion": "bends Zr₂F₁₃ groups"}, {"frequency_cm-1": 286, "symmetry": "Au (∥ b)", "relative_intensity": 3, "raman_active": false, "kinetic_energy": "F 93%", "motion": "bends Zr₂F₁₃ groups"}, {"frequency_cm-1": 286, "symmetry": "Bu (⊥ b)", "relative_intensity": 13, "raman_active": false, "kinetic_energy": "F 75%", "motion": "bends Zr₂F₁₃ groups"}, {"frequency_cm-1": 298, "symmetry": "Bu (⊥ b)", "relative_intensity": 14, "raman_active": false, "kinetic_energy": "F 56%, Na 24%, Zr 20%", "motion": "bends Zr₂F₁₃ groups"}, {"frequency_cm-1": 326, "symmetry": "Ag", "relative_intensity": null, "raman_active": true, "kinetic_energy": "F 79%, Zr 16%", "motion": "bends Zr₂F₁₃ groups"}, {"frequency_cm-1": 332, "symmetry": "Ag", "relative_intensity": null, "raman_active": true, "kinetic_energy": "F 93%", "motion": "bends Zr₂F₁₃ groups"}, {"frequency_cm-1": 334, "symmetry": "Bu (⊥ b)", "relative_intensity": 6, "raman_active": false, "kinetic_energy": "F 93%", "motion": "bends Zr₂F₁₃ groups"}, {"frequency_cm-1": 355, "symmetry": "Ag", "relative_intensity": null, "raman_active": true, "kinetic_energy": "F 98%", "motion": "bends Zr₂F₁₃ groups"}, {"frequency_cm-1": 356, "symmetry": "Au (∥ b)", "relative_intensity": 10, "raman_active": false, "kinetic_energy": "F 98%", "motion": "stretches Zr–F antisymmetrically"}, {"frequency_cm-1": 359, "symmetry": "Bu (⊥ b)", "relative_intensity": 0, "raman_active": false, "kinetic_energy": "F 95%", "motion": "bends Zr₂F₁₃ groups"}, {"frequency_cm-1": 383, "symmetry": "Bg", "relative_intensity": null, "raman_active": true, "kinetic_energy": "F 96%", "motion": "stretches Zr–F antisymmetrically"}, {"frequency_cm-1": 415, "symmetry": "Au (∥ b)", "relative_intensity": 6, "raman_active": false, "kinetic_energy": "F 98%", "motion": "stretches Zr–F antisymmetrically"}, {"frequency_cm-1": 432, "symmetry": "Bg", "relative_intensity": null, "raman_active": true, "kinetic_energy": "F 99%", "motion": "stretches Zr–F antisymmetrically"}, {"frequency_cm-1": 438, "symmetry": "Bu (⊥ b)", "relative_intensity": 15, "raman_active": false, "kinetic_energy": "F 98%", "motion": "stretches Zr–F antisymmetrically"}, {"frequency_cm-1": 457, "symmetry": "Bg", "relative_intensity": null, "raman_active": true, "kinetic_energy": "F 76%, Zr 24%", "motion": "stretches Zr–F antisymmetrically"}, {"frequency_cm-1": 459, "symmetry": "Au (∥ b)", "relative_intensity": 100, "raman_active": false, "kinetic_energy": "F 74%, Zr 26%", "motion": "stretches Zr–F antisymmetrically"}, {"frequency_cm-1": 461, "symmetry": "Bu (⊥ b)", "relative_intensity": 95, "raman_active": false, "kinetic_energy": "F 79%, Zr 21%", "motion": "stretches Zr–F antisymmetrically"}, {"frequency_cm-1": 473, "symmetry": "Ag", "relative_intensity": null, "raman_active": true, "kinetic_energy": "F 74%, Zr 26%", "motion": "stretches Zr–F antisymmetrically"}, {"frequency_cm-1": 491, "symmetry": "Bu (⊥ b)", "relative_intensity": 68, "raman_active": false, "kinetic_energy": "F 79%, Zr 19%", "motion": "stretches Zr–F antisymmetrically"}, {"frequency_cm-1": 517, "symmetry": "Ag", "relative_intensity": null, "raman_active": true, "kinetic_energy": "F 76%, Zr 23%", "motion": "stretches Zr–F antisymmetrically"}, {"frequency_cm-1": 551, "symmetry": "Ag", "relative_intensity": null, "raman_active": true, "kinetic_energy": "F 94%", "motion": "stretches Zr–F symmetrically"}, {"frequency_cm-1": 575, "symmetry": "Bu (⊥ b)", "relative_intensity": 7, "raman_active": false, "kinetic_energy": "F 98%", "motion": "stretches Zr–F"}]}, "ground_state": {"method": "r²SCAN", "program": "dft", "energy_above_hull_meV_per_atom": 0, "magnetic_order": "none"}, "notes_on_the_results": {"notes": ["The second strongest line, at 461 cm⁻¹, is 95% as strong as the strongest, so a small error could make them change places.", "The Born charges, as means over directions and each element's atoms, are 1.10 for Na, 4.29 for Zr and −1.08 for F. A line's dipole needn't follow from the mean Born charges, since their principal values run from −2.59 to −0.54 for F.", "The remaining notes are on the crystal's structure and ground state.", "Learned potentials relaxed some other structures of this formula and put them higher, and DFT didn't calculate them, so one may still be lower."]}, "run_times": {"this_property": ["r²SCAN DFPT Γ-point phonons, permittivity and Born charges with their ground state (20 atoms, 36 k-points, further k-points of its own for the field's response): 39 s on 16 vCPUs (Intel Xeon)."]}}